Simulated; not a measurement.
{"title": "A matched pair for the selective deposition of Ru: RuCp₂, with EtOH as the inhibitor, on Ru(0001) and on SiO₂", "precursor": "RuCp₂ [bis(cyclopentadienyl)ruthenium]", "inhibitor": "EtOH [ethanol]", "co-reactant": "H₂ [hydrogen]", "series": ["Selective deposition: each precursor, after EtOH [ethanol], on two surfaces. The first is bare Ru(0001), and the second is amorphous SiO₂ with 4.1 OH per nm²", "Selective deposition: RuCp₂ [bis(cyclopentadienyl)ruthenium], after each inhibitor, on two surfaces. The first is bare Ru(0001), and the second is amorphous SiO₂ with 4.1 OH per nm²"], "method": "Plane-wave PAW DFT, on periodic slabs. Learned potentials quenched any glass and proposed the poses and paths, and r²SCAN+rVV10 refined the lowest, so it gives the structures, bond lengths and charges. The other functionals' energies are single points on those structures, with hybrids only where the slab has a gap. A lower pose or path may exist, and only a few sorts of first reaction were searched. On a layer those were up to three sorts at what is left of the surface, and one attack on the inhibitor.", "known_errors": "Such calculations failed our test of whether they predict a measured selectivity. A kinetic rule, which we fixed beforehand, turned their energies into a call of growth on one surface, on the other, or with no selectivity. It was right for 22 of 50 published cases (44%), where always saying “no selectivity” is right for 25. Of the 25 selective cases it got 6 and had 3 backwards, and it called 9 of the other 25 selective. Where all the functionals agreed it was right for 19 of 38. On 24 further cases it got 11, as does that same guess. This tests the slabs, the energies and that rule together, and says nothing of any one energy's accuracy. The simpler comparisons of rates that are given here weren't tested themselves, and neither they nor the methods' agreement should be read as a forecast of whether or where a film grows. Each surface is one small, ideal patch, which is taken to stay as it is. A rate is that of the most reactive site that was found, however scarce, so a face with few such sites can seem as reactive as one with many. Steps, grain boundaries, dirt, later reactions, the precursor's decomposition in the gas and the growth of nuclei are left out, so a ratio of first steps' rates isn't a film's selectivity. This method's transition states missed our check against measurements: r²SCAN+rVV10 put 18 of 19, mostly of small molecules on silicon and metals, lower against the gas than experiments do, and was off by 0.38 eV on average (76% of their mean size, or 3.7 decades in a rate at 250 °C), and rev-vdW-DF2 by 0.30 eV (59%). A second check judged r²SCAN+rVV10's mean errors by pass marks that we fixed beforehand. Its measurements are mostly of small molecules, and its desorptions mostly of weakly bound ones, near 200 K. The 55 free-energy barriers to desorption from metals were 22% off, mostly too high, which passes, but is no better than guessing one value for all (rev-vdW-DF2 was 30% off, mostly too low, and misses). Without Au and Ag r²SCAN+rVV10's error is 32%, which would miss. The 31 on bare oxides and graphite were 18% off, which passes (rev-vdW-DF2 was 29% off, and misses). The 20 prefactors of desorption were 1.5 decades off, mostly too high, which only just passes, but is no better than guessing one value for all. The 16 free-energy barriers to a first reaction on metals were 26% off, mostly too low, which misses (rev-vdW-DF2 was 26% off, mostly too low, and misses). The 14 free-energy barriers to a layer's decomposition on metals were 51% off, mostly too high, which misses, and is no better than guessing one value for all (rev-vdW-DF2 was 50% off, and misses). The worst was four times too high, in a perfect layer that left its fragments no free site, and 3 more layers gave no value. The 10 chances that a precursor reacts at a collision were 4.2 decades off, too high in 8, which misses, and is no better than guessing one value for all (rev-vdW-DF2 was 4.0 decades off, too high in 8, and misses). About half of those references are our estimates from the dose that saturates a face, whereas the calculation is for its best site. The 12 chances that H₂ or CH₄ reacts at a collision with a metal were 1.6 decades off, too high in 12, which passes (rev-vdW-DF2 was 1.0 decades off, too high in 10, and passes). The 43 full layers' densities were 27% off, which misses. On metals the outcome was right for 42 of 43 molecules that react on heating, and 18 of 27 that leave whole, which misses. Another 5 of its slowest cases hadn't ended. No rate was checked for a precursor of Mo, Ru or Hf, on a native oxide, or for any precursor on a layer. The SiO₂ slab isn't in its lowest form. The values here count from the slab as it was prepared, unless they say otherwise.", "definitions": "Energies are electronic ones, in eV, with no zero-point term. A binding energy, a top and a reaction energy count from the surface and the molecule apart, and are negative where they lie lower. A reaction's top is its highest saddle, or what stands in for one, and its products may lie higher still. Its barrier is that top above the whole molecule's bound state, as it's given. No barrier was searched between that state and the gas or a path's start, so the desorption barrier is taken as the binding's size. A reaction's values are those of the site where its path was followed, and its product may lie lower at another. A table of the fastest reaction's rates takes each method's own fastest at each temperature. But on a layer each reaction's way in from the gas was followed too, and gives the top where it's the harder step. A layer's loss counts from the intact layer, with any co-reactant apart. It's that of one of the better-held molecules, so a weaker one may go sooner, and the last ones later. A method that has no value for it is given r²SCAN+rVV10's in the fates. Those and the uptakes are a freshly dosed layer's, before any co-reactant. A star marks what is bound to the surface, and ·H a molecule or ligand that has taken up a hydrogen.", "rates": {"about": "Rates are by transition-state theory, from each named method's energies on r²SCAN+rVV10's structures, with a value for each temperature. The spread is the range of the methods' logarithms. rev-vdW-DF2 and optB88-vdW are close kin, so their agreement shows little. Gases are ideal, with their translation, rigid rotation, symmetry number and spin. Calculated vibrations are r²SCAN+rVV10's harmonic ones, of the whole molecule and of the surface's light atoms that it engages. A small imaginary one counts as real, and any under 50 cm⁻¹ is raised to that. Estimated vibrations come from a rule of ours, which turns a gas's rigid motions into soft vibrations and is fitted to calculated ones, so their prefactors are only typical ones. On 919 calculated states, most of them outside that fit, it misses the free energy's thermal part by 12% on average (about 13-fold in a rate at 280 °C), and by far more with bulky ligands, so it's shifted to match a like calculated state where there is one. For a bulky precursor that is bonded or reacting on an insulator's layer, that shift instead comes from fits of ours to how tightly its structure is held, made on about 4,000 calculated states. With each face left out in turn, they miss those states' thermal part by 5% on average (about threefold in a rate at 250 °C). They're less sure in the most crowded states, and at a top that is no saddle. On a conductor's layer the same fits are used, and are less sure, since they were made on insulators. They're corrected there by half of their mean miss on the clean face, for that precursor or else for others. Every site is taken to cover 0.2 nm², to match the calculated one, to ignore its neighbours and to trap each molecule that strikes it while it's empty. Desorption follows from that by detailed balance. “At once” marks a constant over kT/h, about 10¹³ s⁻¹, where this theory fails and no spread is given. A reaction's rate is how fast an unreacted site is converted for good, if that were its only reaction. A product can fall back until its by-product leaves, or until a further step uses it up, which is assumed to take a second. Only the time that a site spends unreacted is counted, so a rate can exceed that step's. A layer's group that leaves as a molecule counts as lost only once it's in the gas. An H atom that splits off an arriving molecule on a metal is assumed not to return. The rate includes the wait for a molecule, so it can't exceed the collisions, and methods that all reach that limit may still differ on the barrier. Tunnelling, other conformers and a weakly bound molecule's free gliding are left out, so the spread isn't the whole error. These are single steps on an ideal face, and not rates of growth.", "celsius": [150, 250, 350], "pressures_Pa": {"precursor": 10, "inhibitor": 100, "co-reactant": 100}}, "surfaces": {"Ru(0001)": {"is": "bare Ru(0001)", "work_function_eV": {"r²SCAN+rVV10": 5.15}}, "SiO₂": {"is": "amorphous SiO₂ with 4.1 OH per nm²", "note": "This is one patch of 1.5 nm² of one glass, whose sites differ from each other and from other patches'. It has strained small rings, and hollows about 5 Å deep.", "slab's_band_edges_from_the_vacuum_eV": {"r²SCAN+rVV10": {"highest_filled": -8.15, "lowest_empty": -1.93}, "HSE06-D3(BJ)": {"highest_filled": -9.09, "lowest_empty": -1.75}}}}, "precursor_on_the_clean_surfaces": {"Ru(0001)": {"cell": "1.01 nm², 64 atoms before the gas, 3×3 k-points and 510 eV", "doubts": ["Some of these results are doubtful; see the notes after them."], "whole_molecule": {"shortest_distances_Å": {"its Ru to the face's Ru": 2.47, "its C to the face's Ru": 2.13}, "its_most_stretched_bond": "Ru–C, by 111%", "bader_charge_of_the_bound_molecule_e": -0.47, "binding_energy_eV": {"r²SCAN+rVV10": -2.71, "rev-vdW-DF2": -2.33, "optB88-vdW": -2.21, "spread": "0.50 eV (18%)"}, "vibrations": "calculated"}, "fastest_reaction_by_r²SCAN+rVV10_at_250_C": {"equation": "RuCp₂ → C₁₀H₉Ru* + H*, by C–H scission", "doubts": ["Some of these results are doubtful; see the notes after them."], "sort": "scission of one of its C–H bonds", "lengths_at_its_top_Å": {"C–H, parting": 1.55}, "bader_charge_of_the_gas's_atoms_at_its_end_e": -0.76, "vibrations": "calculated", "log10_prefactor_per_second_at_250_C": 12.5, "notes_on_the_results": {"doubts": ["By r²SCAN+rVV10 at 250 °C its H could return within a second, so its rate holds only if that H is carried off."]}}, "notes_on_the_results": {"doubts": ["The bound molecule comes within 2.9 Å of its periodic image, so its energy includes that contact.", "The bound molecule has a bond far longer than in the gas (Ru–C, by 111%), so it's only loosely called whole. Its binding, and the barriers that count from it, are those of a molecule that has already opened or partly come apart."]}}}, "inhibitor_on_the_clean_surfaces": {"Ru(0001)": {"cell": "1.01 nm², 64 atoms before the gas, 3×3 k-points and 540 eV", "whole_molecule": {"shortest_distances_Å": {"its O to the face's Ru": 2.25}, "bader_charge_of_the_bound_molecule_e": 0.02, "binding_energy_eV": {"r²SCAN+rVV10": -1.01, "rev-vdW-DF2": -0.82, "optB88-vdW": -0.85, "spread": "0.19 eV (19%)"}, "vibrations": "calculated", "desorption": {"log10_prefactor_per_second_at_250_C": 16.4, "log10_rate_constant_per_second": {"r²SCAN+rVV10": [5.4, 7.5, 8.9], "rev-vdW-DF2": [7.6, 9.3, 10.5], "optB88-vdW": [7.2, 9.0, 10.2], "spread": [2.2, 1.8, 1.6]}}}, "fastest_reaction_by_r²SCAN+rVV10_at_250_C": {"equation": "EtOH → C₂H₅O* + H*, by C–H scission", "doubts": ["Some of these results are doubtful; see the notes after them."], "sort": "scission of one of its C–H bonds", "lengths_at_its_top_Å": {"C–H, parting": 1.52}, "bader_charge_of_the_gas's_atoms_at_its_end_e": -0.55, "vibrations": "calculated", "log10_prefactor_per_second_at_250_C": 12.0, "notes_on_the_results": {"doubts": ["By r²SCAN+rVV10 at 250 °C its H could return within a second, so its rate holds only if that H is carried off."]}}, "other_reactions": [{"equation": "EtOH → OEt* + H*, by O–H scission"}]}, "SiO₂": {"cell": "1.45 nm², 101 atoms before the gas, 1×1 k-points and 540 eV", "whole_molecule": {"shortest_distances_Å": {"its O to the face's H": 1.59, "its H to the face's O": 1.91}, "bader_charge_of_the_bound_molecule_e": 0.04, "binding_energy_eV": {"r²SCAN+rVV10": -1.0, "rev-vdW-DF2": -0.98, "optB88-vdW": -1.11, "HSE06-D3(BJ)": -1.01, "ωB97M-V": -0.96, "spread": "0.15 eV (15%)"}, "vibrations": "calculated", "desorption": {"log10_prefactor_per_second_at_250_C": 17.0, "log10_rate_constant_per_second": {"r²SCAN+rVV10": [6.3, 8.3, 9.7], "rev-vdW-DF2": [6.5, 8.5, 9.9], "optB88-vdW": [5.0, 7.3, 8.8], "HSE06-D3(BJ)": [6.1, 8.2, 9.6], "ωB97M-V": [6.7, 8.7, 10.0], "spread": [1.7, 1.4, 1.2]}}}, "fastest_reaction_by_r²SCAN+rVV10_at_250_C": {"equation": "OH* + EtOH → OEt* + H₂O", "doubts": ["Some of these results are doubtful; see the notes after them."], "sort": "condensation of its O–H with the face's O–H group", "lengths_at_its_top_Å": {"O–H, parting": 1.16, "Si–O, forming": 1.79, "H–O, forming": 1.18}, "reaction_energy_with_the_by_product_in_the_gas_eV": {"r²SCAN+rVV10": -0.16, "rev-vdW-DF2": -0.16, "optB88-vdW": -0.21, "HSE06-D3(BJ)": -0.16, "ωB97M-V": -0.19, "spread": "0.05 eV (31%)"}, "desorption_barrier_of_the_by_product_eV": "The products lie under 0.1 eV higher apart than where the path ended, which may be a strained state.", "vibrations": "calculated", "log10_prefactor_per_second_at_250_C": 11.5, "notes_on_the_results": {"doubts": ["A stretch of its way has no located saddle, and a higher one may lie there.", "One of its bonds parts where no saddle was located, so its saddle is that of another stage."]}}, "other_reactions": [{"equation": "EtOH → OEt* + H*, by O–H scission, opening one of the face's Si–O bonds", "notes_on_the_results": {"doubts": ["At 250 °C its product mostly falls back.", "A path with a saddle 0.37 eV lower was passed over, for its poorer product or its other stages."]}}]}}, "inhibitor_layers": {"Ru(0001)": {"form": "a layer of C₂H₅O from EtOH, held by O–Ru bonds (EtOH → C₂H₅O* + ½ H₂)", "molecules_in_the_cell": 9, "molecules_per_nm2": 5.7, "height_Å": 4.6, "bonds_to_the_face": {"O–Ru": {"for_each_molecule": 2.6, "mean_Å": 2.17}}, "share_of_the_face_hidden_from_above": 0.93, "widest_opening_from_above_Å": 1.1, "widest_opening_with_one_missing_Å": 1.6, "energy_of_adding_the_first_eV": {"r²SCAN+rVV10": -1.15, "rev-vdW-DF2": -1.01, "optB88-vdW": -1.08, "spread": "0.14 eV (12%)"}, "loss_by_heat": {"equation": "C₂H₅O* → C₂H₄O + H*", "doubts": ["Some of these results are doubtful; see the notes after them."], "note": "In r²SCAN+rVV10 its top is crossed far faster than this, and the rate is set by the escape of what leaves.", "reaction_energy_with_the_by_product_adsorbed_eV": {"r²SCAN+rVV10": -0.02, "rev-vdW-DF2": -0.02, "optB88-vdW": 0.07, "spread": "0.09 eV"}, "reaction_energy_with_the_by_product_in_the_gas_eV": {"r²SCAN+rVV10": 1.34, "rev-vdW-DF2": 1.13, "optB88-vdW": 1.29, "spread": "0.21 eV (16%)"}, "vibrations": "calculated", "log10_rate_per_molecule_per_second": {"r²SCAN+rVV10": [3.2, 6.1, 8.0], "rev-vdW-DF2": [5.7, 8.0, 9.2], "optB88-vdW": [4.8, 7.2, 8.6], "spread": [2.5, 1.9, 1.2]}, "notes_on_the_results": {"doubts": ["The layer is crowded, in that its weakest molecule gains 0.6 eV less than a lone one in r²SCAN+rVV10. Any one molecule's loss can relieve that, so a fast loss may only thin the layer."]}}}, "SiO₂": {"form": "a layer of C₂H₅O from EtOH, held by O–Si bonds, in place of some of the face's OH (EtOH + OH* → C₂H₅O* + H₂O)", "molecules_in_the_cell": 5, "molecules_per_nm2": 3.4, "height_Å": 2.1, "bonds_to_the_face": {"O–Si": {"for_each_molecule": 1.0, "mean_Å": 1.61}}, "hydrogen_bonds": {"the face's O–H to its O": {"for_each_molecule": 0.2, "mean_Å": 2.04}}, "share_of_the_face_hidden_from_above": 0.62, "widest_opening_from_above_Å": 4.2, "widest_opening_with_one_missing_Å": 4.8, "face's_protons_left_in_the_cell": {"O–H": 1}, "energy_of_adding_the_first_eV": {"r²SCAN+rVV10": -0.2, "rev-vdW-DF2": -0.21, "optB88-vdW": -0.29, "HSE06-D3(BJ)": -0.23, "ωB97M-V": -0.24, "spread": "0.09 eV (45%)"}, "loss_by_heat": {"equation": "C₂H₅O* + H* → EtOH", "doubts": ["Some of these results are doubtful; see the notes after them."], "reaction_energy_with_the_by_product_in_the_gas_eV": {"r²SCAN+rVV10": 2.22, "rev-vdW-DF2": 2.04, "optB88-vdW": 2.22, "HSE06-D3(BJ)": 2.13, "ωB97M-V": 2.23, "spread": "0.19 eV (9%)"}, "vibrations": "calculated", "log10_rate_per_molecule_per_second": {"r²SCAN+rVV10": [-8.2, -3.4, -0.4], "rev-vdW-DF2": [-6.0, -1.8, 0.8], "optB88-vdW": [-8.2, -3.4, -0.2], "HSE06-D3(BJ)": [-7.1, -2.7, 0.0], "ωB97M-V": [-8.3, -3.6, -0.7], "spread": [2.3, 1.8, 1.5]}, "notes_on_the_results": {"doubts": ["Another proposed path, which might be lower, came to nothing in DFT.", "The step C₂H₅O* + H* → EtOH uses up a cell's 1 remaining acidic H, so by itself it can take at most 1 of its 5 molecules, and only thins the layer."]}}, "loss_by_H₂": {"equation": "C₂H₅O* + H₂ → EtOH + H*", "doubts": ["Some of these results are doubtful; see the notes after them."], "reaction_energy_with_the_by_product_in_the_gas_eV": {"r²SCAN+rVV10": 1.33, "rev-vdW-DF2": 1.22, "optB88-vdW": 1.37, "HSE06-D3(BJ)": 1.21, "ωB97M-V": 1.31, "spread": "0.16 eV (12%)"}, "vibrations": "calculated", "log10_rate_per_molecule_per_second": {"r²SCAN+rVV10": [-22.4, -17.4, -14.0], "rev-vdW-DF2": [-21.8, -16.9, -13.6], "optB88-vdW": [-22.5, -17.4, -14.0], "HSE06-D3(BJ)": [-22.2, -17.2, -13.8], "ωB97M-V": [-23.6, -18.4, -14.8], "spread": [1.8, 1.5, 1.2]}, "notes_on_the_results": {"doubts": ["One of its bonds parts where no saddle was located, so its saddle is that of another stage."]}}, "notes_on_the_results": {"doubts": ["By r²SCAN+rVV10 this form wouldn't be taken up in 100 s at 100 Pa and then stay for a second, between 100 and 300 °C, so the layer may not form."]}}}, "precursor_on_a_full_layer": {"Ru(0001)": {"note": "These take the layer as given, though r²SCAN+rVV10 doesn't show it to stay at 150 or 250 or 350 °C.", "whole_molecule": {"shortest_distances_Å": {"its H to an inhibitor's H": 2.16}, "height_of_its_Ru_above_the_undisturbed_layer's_highest_heavy_atom_Å": 2.8, "bader_charge_of_the_bound_molecule_e": 0.0, "binding_energy_eV": {"r²SCAN+rVV10": -0.54, "rev-vdW-DF2": -0.46, "optB88-vdW": -0.65, "spread": "0.19 eV (35%)"}, "vibrations": "estimated", "desorption": {"log10_prefactor_per_second_at_250_C": 16.3, "log10_rate_constant_per_second": {"r²SCAN+rVV10": [11.2, 12.2, 12.9], "rev-vdW-DF2": [12.2, 13.0, "at once"], "optB88-vdW": [9.9, 11.1, 11.9], "spread": [2.3, 1.9, null]}}}, "fastest_reaction_by_r²SCAN+rVV10_at_250_C": {"equation": "RuCp₂ → C₁₀H₉Ru* + H*, by C–H scission", "doubts": ["Some of these results are doubtful; see the notes after them."], "sort": "scission of one of its C–H bonds", "lengths_at_its_top_Å": {"C–H, parting": 1.53}, "reaction_energy_eV": {"r²SCAN+rVV10": -0.1, "rev-vdW-DF2": 0.41, "optB88-vdW": 0.31, "spread": "0.51 eV (510%)"}, "vibrations": "estimated", "log10_prefactor_per_second_at_250_C": 11.5, "notes_on_the_results": {"doubts": ["By r²SCAN+rVV10 at 250 °C its H could return within a second, so its rate holds only if that H is carried off.", "Its saddle wasn't followed down to the reactants and the products.", "The search moved inhibitors by up to 5.4 Å across the face, and the energies include that. No barrier to those moves was calculated, so the layer may block more than this shows."]}}}, "SiO₂": "It wasn't calculated, since this layer isn't shown to stay at any of these temperatures, by any of the methods."}, "precursor_on_a_layer_with_one_molecule_missing": {"Ru(0001)": {"note": "These take the layer as given, though r²SCAN+rVV10 doesn't show it to stay at 150 or 250 or 350 °C.", "whole_molecule": {"shortest_distances_Å": {"its H to an inhibitor's H": 2.22}, "height_of_its_Ru_above_the_undisturbed_layer's_highest_heavy_atom_Å": 2.5, "bader_charge_of_the_bound_molecule_e": 0.01, "binding_energy_eV": {"r²SCAN+rVV10": -0.66, "rev-vdW-DF2": -0.54, "optB88-vdW": -0.76, "spread": "0.22 eV (33%)"}, "vibrations": "estimated", "desorption": {"log10_prefactor_per_second_at_250_C": 16.3, "log10_rate_constant_per_second": {"r²SCAN+rVV10": [9.7, 11.0, 11.8], "rev-vdW-DF2": [11.1, 12.1, 12.8], "optB88-vdW": [8.6, 10.1, 11.1], "spread": [2.5, 2.0, 1.7]}}}}, "SiO₂": "It wasn't calculated, since this layer isn't shown to stay at any of these temperatures, by any of the methods."}, "comparison": {"about": "These are calculated steps on ideal slabs, and no forecast of whether or where a film grows, even where the methods agree. A rule that we built on such steps called 22 of 50 published cases of selective deposition rightly (44%), where always saying “no selectivity” gets 25. What follows comes from the same states as the rates above. The precursor's uptake is how often an empty site gains it for at least a second. Where the bound molecule stays that long, every collision is assumed to count, less any that a calculated saddle before that state turns back. Otherwise it's the collisions times the chance of its likeliest reaction that leaves its central atom there. It has a range where a product can fall back or carry that atom off, or where the whole molecule, if it ignored its neighbours, would fill most sites but leaves within a second, as the further step that uses that state up takes a second or no time. Where r²SCAN+rVV10 has a by-product leave within that second, its calculated exit is the further step, and gives no range. By our own criterion the inhibitor stays where a lone molecule takes the layer's form within 100 s at 100 Pa, and then can't return to the gas within a second. A form that loses an H to a metal, or an acidic one to a bare metallic nitride's N or a metal's adsorbed O (whose hop to the metal is assumed), stays instead unless it's over 0.2 eV uphill in free energy, with that H adsorbed or gone as H₂ at 0.1 Pa, and always where we lack the H's energy. The layer is then taken to be complete, unless heat removes one of its molecules, or takes one over the top of a scission on a metal (other than a β hydrogen's), within a second, which may only thin it, and the precursor then has no rate. Nor has it where a form that wouldn't last crosses such a top, or loses one of two fragments other than H, sooner than it returns to the gas. Otherwise, where no form stays the surface is taken to be clean, though a few molecules may still break there, and where only another form does, whose layer wasn't calculated, the precursor has no rate. A layer is full by our own cut-off on what a further molecule gains, and a missing molecule's site is as it was before the inhibitor came. Further bonds, cross-links and reactions of a molecule's leftover ligands are left out, and only a few sorts of loss were searched. A form that has given off a by-product is assumed not to return, though on a hydroxylated oxide it might, by taking a neighbouring OH's proton.", "the_inhibitor's_fate": {"Ru(0001)": {"r²SCAN+rVV10": ["thins or decomposes", "thins or decomposes", "thins or decomposes"], "rev-vdW-DF2": ["thins or decomposes", "thins or decomposes", "thins or decomposes"], "optB88-vdW": ["thins or decomposes", "thins or decomposes", "thins or decomposes"]}, "SiO₂": {"r²SCAN+rVV10": ["reacts too slowly to stay", "reacts too slowly to stay", "reacts too slowly to stay"], "rev-vdW-DF2": ["reacts too slowly to stay", "reacts too slowly to stay", "reacts too slowly to stay"], "optB88-vdW": ["reacts too slowly to stay", "reacts too slowly to stay", "reacts too slowly to stay"], "HSE06-D3(BJ)": ["reacts too slowly to stay", "reacts too slowly to stay", "reacts too slowly to stay"], "ωB97M-V": ["reacts too slowly to stay", "reacts too slowly to stay", "reacts too slowly to stay"]}}, "log10_of_the_precursor's_uptake_on_Ru(0001)_over_that_on_SiO₂": {"without the inhibitor": {"r²SCAN+rVV10": ["12.3 to 17.2", 14.6, 12.2], "rev-vdW-DF2": ["13.1 to 17.4", 14.6, 12.2], "optB88-vdW": ["8.4 to 13.1", 11.6, 9.7], "spread": [4.7, 3.0, 2.5]}}, "at_250_C": {"the inhibitor": "By r²SCAN+rVV10, on Ru(0001) the inhibitor thins or decomposes, and on SiO₂ it reacts too slowly to stay. On Ru(0001) the layer's form lasts only if the H that it loses is carried off. On Ru(0001) heat removes a better-held molecule of the layer in about 10^-6 s (C₂H₅O* → C₂H₄O + H*, +1.3 eV). What that leaves can differ from the calculated gap. On SiO₂ the inhibitor would react in about 10^2.5 s, so a longer dose or a slightly lower barrier would leave some of it.", "without the inhibitor": "By r²SCAN+rVV10, on Ru(0001) the precursor binds by 2.7 eV and stays, and is assumed to be taken up at every collision, which is an upper limit, as any barrier on its way in is left out. On Ru(0001) its bound state already has a bond far longer than in the gas, and so is partly reacted. On SiO₂ the precursor is taken up by reacting (O–H* + RuCp₂ → O–Ru(C₅H₅)* + CpH), at under 10^-10 s⁻¹. Its calculated uptake is at least tenfold faster on Ru(0001) by all 3 methods."}}}